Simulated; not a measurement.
{"formula": "Zr2PdAu3Al2", "space_group": "P3m1", "property": "orbital make-up of the electronic states", "method": {"name": "r²SCAN, with Löwdin's projections of the states", "program": "our DFT code", "known_error": "In our tests on 61 crystals, our DFT code and VASP agreed within 0.05 eV on a centre and 1 point on a share nine times in ten, but another choice of orbitals often changes a share by 10 to 60% of itself, and typically moves a centre by 0.1 eV, or by 0.3 for an early metal's d and 0.7 for a metal's p."}, "notes": ["Our DFT code projects the states on free atoms' orbitals, made orthogonal by Löwdin's method, and our own script averages over energy, so counts and shares are approximate.", "A shell's centre is the mean energy of the middle 80% of its filled states, over all its element's atoms, and its marks are the means around their 10% and 90% points. Its count includes its share of the bonds, so a formally empty shell has one too.", "Energies are from the Fermi level, and states are counted down to −12 eV, or −17 for Zr 4d and Al 3p. A shell may have gaps between its marks, so its centre is a mean and needn't be a level. Weight in a distant band can pull a mark far out, and the centre too.", "Densities of states are of both spins, and are converged to about 5%, except beside narrow peaks and in dips. Those at the Fermi level are averaged over about 0.1 eV, so beside a steep edge they take in its tail.", "The rest of the states lies in shells that aren't named, such as most elements' outer s, or in no orbital, as between the atoms. Most metals' empty p shells aren't projected on, so their neighbours' counts and shares take in part of that weight.", "These states are calculated without spin–orbit coupling, which would split Au 5d."], "structure": {"cell": {"a": 4.405, "c": 8.62}, "sites": [["Zr", "1a", 0, 0, 0], ["Zr", "1b", "1/3", "2/3", 0.4962], ["Pd", "1a", 0, 0, 0.3269], ["Au", "1a", 0, 0, 0.6533], ["Au", "1b", "1/3", "2/3", 0.1674], ["Au", "1b", "1/3", "2/3", 0.8403], ["Al", "1c", "2/3", "1/3", 0.2647], ["Al", "1c", "2/3", "1/3", 0.7461]], "relaxed_in": "r²SCAN", "starting_structure": "a calculated one from the Open Quantum Materials Database"}, "values": {"filled_shells": {"Zr 4d": {"electrons_per_atom": 3.0, "centre_eV": -2.68, "lower_mark_eV": -6.7, "upper_mark_eV": -0.3}, "Pd 4d": {"electrons_per_atom": 9.2, "centre_eV": -3.91, "lower_mark_eV": -5.9, "upper_mark_eV": -2.6}, "Au 5d": {"electrons_per_atom": 9.5, "centre_eV": -5.78, "lower_mark_eV": -7.0, "upper_mark_eV": -4.0}, "Al 3p": {"electrons_per_atom": 2.5, "centre_eV": -3.44, "lower_mark_eV": -7.2, "upper_mark_eV": -0.7}}, "states_at_the_fermi_level_per_eV_per_atom": 0.49, "mean_states_per_eV_per_atom_in_ranges_from_the_fermi_level": {"−1.5 to 0 eV": 0.47, "−0.3 to 0 eV": 0.47, "0 to 0.3 eV": 0.52, "0 to 1.5 eV": 0.47}, "shares_at_the_fermi_level_percent": {"Zr 4d": 51, "Al 3p": 22, "Au 5d": 11, "Pd 4d": 7, "the rest": 9}, "states_at_the_fermi_level_per_eV_per_atom_of_its_element": {"Zr 4d": 1.0, "Pd 4d": 0.29, "Au 5d": 0.14, "Al 3p": 0.43}}, "ground_state": {"method": "r²SCAN", "program": "our DFT code", "energy_above_hull_meV_per_atom": 49, "magnetic_order": "none"}, "notes_on_the_results": {"notes": ["Within 1.5 eV of the Fermi level the density of states, per eV and atom and averaged over about 0.1 eV, is highest (1.12) at +1.45 eV. Within 1.5 eV of the Fermi level it is lowest (0.20) at +0.90 eV."]}, "run_times": {"this_property": ["Our DFT code, r²SCAN single point with density of states (8 atoms, 324 k-points, 2,312-point k-mesh for the density of states): 24 s on 16 vCPUs (AMD EPYC)."]}}